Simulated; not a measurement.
{"formula": "Li2TeO3", "space_group": "C2/c", "property": "Bader charges", "method": {"name": "r²SCAN+rVV10, with Bader's analysis of the density", "program": "our DFT code", "known_error": "In our tests on over 100 crystals, our DFT code's and VASP's mean charges of an element differed by 0.01 e in the median, and by about 0.3 e at most, in perchlorates, where our DFT code's match a calculation with all the electrons."}, "notes": ["A Bader charge is not an oxidation state: in a salt it's usually smaller, and in an alloy it also counts how the atoms share the space.", "Our own script averages the atoms' charges, and gives any maximum of the density on a bond between two like atoms of a non-metal or metalloid to those atoms.", "The values leave out spin–orbit coupling.", "The remaining notes are on the crystal's structure and ground state.", "The gap in r²SCAN+rVV10 is typically 20 to 30% too narrow, by our tests."], "structure": {"cell": {"a": 4.993, "b": 9.501, "c": 13.363, "beta": 95.75}, "sites": [["Li", "8f", 0.2081, 0.2536, 0.3196], ["Li", "8f", 0.2087, 0.0616, 0.8168], ["Te", "8f", 0.2428, 0.4032, 0.9137], ["O", "8f", 0.1321, 0.4054, 0.6076], ["O", "8f", 0.1789, 0.053, 0.6687], ["O", "8f", 0.1824, 0.2449, 0.1712]], "relaxed_in": "r²SCAN+rVV10", "starting_structure": "a calculated one from the Materials Project"}, "values": {"mean_charges_e": {"Li": 0.9, "Te": 2.28, "O": -1.36}, "mean_basin_volumes_Å3": {"Li": 3.0, "Te": 20.2, "O": 17.6}}, "ground_state": {"method": "r²SCAN+rVV10", "program": "our DFT code", "energy_above_hull_meV_per_atom": 0, "magnetic_order": "none"}, "run_times": {"this_property": ["Our DFT code, r²SCAN+rVV10 single point with Bader charges (24 atoms, 147 k-points): 17 s on 16 vCPUs (AMD EPYC)."]}}